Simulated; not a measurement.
{"formula": "Ba3Sn2", "space_group": "P4_32_12", "property": "point defect", "of": {"defect": "In on Sn's site"}, "method": {"name": "DD-RSH-CAM supercell at one k-point, with the atoms held where r²SCAN left them after a search in PBEsol, and corrected for its size", "program": "VASP 6.6.1, with our DFT code for the band gap and the permittivities, and pydefect 0.10.1 for the correction", "known_error": "Four deep acceptors' levels were 0.4 to 1.2 eV deeper than measured."}, "notes": ["Charges from +1 to −1 were calculated, in a supercell of 80 atoms whose images lie 13.4 Å apart. There, at one mean-value k-point, away from Γ, VASP relaxed nine defect structures with PBEsol, and then, with r²SCAN, the best at each charge that the defect held. A relaxation stops, often at its first step in the second functional, once it is predicted to gain under 4 meV more in the first or 8 meV in the second, and that gain is counted. One that runs out of steps may have up to 50 meV left. The size correction (after Kumagai and Oba) uses a static permittivity of 27 to 28 by axis.", "Each charge's spin was chosen at a k-point that splits degenerate levels, and in PBEsol unless another came close there, so a higher one may be the true one. Only the nearest neighbours are listed, so longer bonds may be left out."], "caution": "Some of these results are doubtful; see the notes after them.", "values": {"host_band_gap_eV": 0.67, "stable_charges": [1, 0, -1], "transition_levels": [{"charges": "+1/0", "above_valence_band_eV": 0.14, "below_conduction_band_eV": 0.52}, {"charges": "0/-1", "above_valence_band_eV": 0.29, "below_conduction_band_eV": 0.37}]}, "structure": {"cell": {"a": 6.68, "c": 18.021}, "sites": [["Ba", "4a", 0.1765, 0.1765, 0], ["Ba", "8b", 0.0834, 0.3411, 0.386], ["Sn", "8b", 0.0851, 0.1723, 0.7974]], "relaxed_in": "r²SCAN", "starting_structure": "a calculated one from the Materials Project"}, "ground_state": {"method": "r²SCAN", "program": "our DFT code", "energy_above_hull_meV_per_atom": 0, "magnetic_order": "none"}, "notes_on_the_results": {"notes": ["VASP then ran DD-RSH-CAM on three of the defect's structures and on the perfect cell, with the atoms held. Those are the states that were stable in r²SCAN or might become so, and the hybrid hasn't tested any other charge. The valence-band top is the perfect cell's highest level, moved by r²SCAN's step from its k-point to the true top, and the gap of 0.7 eV is DD-RSH-CAM's by our DFT code. These values leave out spin–orbit coupling, which narrows the ground state's gap by 0.03 eV. DD-RSH-CAM's share of exact exchange falls from 100% at short range to 5% at long range, which is the inverse of the crystal's electronic permittivity, and is half way between at 0.4 Å.", "As the Fermi level rises through the gap, the defect's charge goes from +1 to 0, then −1. (+1/0) lies 0.14 eV above the valence-band top and 0.52 eV below the conduction-band bottom. (0/−1) lies 0.29 eV above the valence-band top and 0.37 eV below the conduction-band bottom.", "Counting from the valence-band top, the study from r²SCAN's energies, in HSE06's gap of 0.8 eV, has (+1/0) at 0.24 eV; (0/−1) at 0.41 eV. That puts (+1/0) 0.51 eV and (0/−1) 0.34 eV below HSE06's conduction-band bottom.", "At a charge of −1, it has 1 Sn at 2.99 Å and 2 Ba at 3.52 to 3.56 Å, where Sn had 1 Sn at 2.97 Å and 2 Ba at 3.55 Å. At a charge of 0, with one unpaired electron and 30% of the atoms' spin on one In, it has 1 Sn at 2.96 Å and 2 Ba at 3.55 to 3.59 Å, where Sn had 1 Sn at 2.97 Å and 2 Ba at 3.55 Å. At a charge of +1, with two unpaired electrons and 31% of the atoms' spin on one In, it has 1 Sn at 2.91 Å and 2 Ba at 3.59 to 3.62 Å, where Sn had 1 Sn at 2.97 Å and 2 Ba at 3.55 Å.", "The charge 0 is stable by only 0.07 eV, which is within this method's error, so it may not be stable at all.", "The remaining notes are on the crystal's structure and ground state.", "At its size, the gap in r²SCAN is typically 20 to 40% too narrow, by our tests, and can be under half the real one."]}, "run_times": {"this_property": ["Our DFT code, r²SCAN DFPT permittivity and Born charges with their ground state (20 atoms, 50 k-points, further k-points of its own for the field's response): 5.7 min on 16 vCPUs (AMD EPYC).", "Our DFT code, RPA@r²SCAN dielectric matrix at one q-point with its ground state (20 atoms, 2 k-points, 3,355 empty bands, 100 eV screening cutoff): 5.1 min on 16 vCPUs (AMD EPYC).", "Our DFT code, DD-RSH-CAM single point (20 atoms, 16 k-points): 2.7 min on 32 vCPUs (AMD EPYC).", "Our DFT code, DD-RSH-CAM's screened stand-in single point with band energies (20 atoms, 16 k-points, bands at 4 k-points): 5.2 min on 32 vCPUs (AMD EPYC).", "Our DFT code, r²SCAN single point (20 atoms, 16 k-points): 16 s on 4 vCPUs (Intel Xeon 6975P-C).", "Our DFT code, r²SCAN single point (20 atoms, 50 k-points): 36 s on 4 vCPUs (Intel Xeon 6975P-C).", "Our DFT code, HSE06 single point with band energies (20 atoms, 16 k-points, bands at 4 k-points): 4.9 min on 32 vCPUs (AMD EPYC).", "Our DFT code, r²SCAN single point with band energies (20 atoms, 36 k-points, bands at 4 k-points): 48 s on 4 vCPUs (Intel Xeon 6975P-C).", "Our DFT code, r²SCAN DFPT Γ-point phonons, permittivity and Born charges with their ground state (20 atoms, 50 k-points, further k-points of its own for the field's response): 5.9 min on 16 vCPUs (AMD EPYC).", "pydefect, finite-size charge corrections, 11 runs: 2 to 3 s each on 4 vCPUs, summing to 25 s.", "Its runs, timed or not, include those on the perfect crystal, and the semilocal search for the defect's structures."]}}